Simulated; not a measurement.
{"formula": "La8Ge5Bi", "space_group": "I-4", "property": "magnetic ground state among collinear orders", "method": {"name": "r²SCAN", "program": "dft", "known_error": "On metals with no moment on V to Ni or in an f shell in our tests, it told rightly whether a magnet has a net moment or is an antiferromagnet in 4 of 7, gave moments to 7 of 18 that have no magnetic order, and made weak magnets' moments several times too large. Its competing phases and elements may have used any of our builds. Put on one zero, their energies agreed within 0.13 meV per atom in nine of ten, but about one magnetic run in fifty ended in another state."}, "notes": ["The values leave out spin–orbit coupling."], "structure": {"cell": {"a": 9.5, "c": 9.442}, "sites": [["La", "8g", 0.0647, 0.3118, 0.9359], ["La", "8g", 0.0687, 0.1703, 0.3131], ["Ge", "2a", 0, 0, 0], ["Ge", "8g", 0.1268, 0.2497, 0.624], ["Bi", "2c", 0, 0.5, 0.25]], "relaxed_in": "r²SCAN", "starting_structure": "a calculated one from the Alexandria database"}, "values": {"magnetic_order": "none", "kind_of_order_is_decided_in_this_method": true, "net_moment_μB_per_formula_unit": 0.0}, "ground_state": {"method": "r²SCAN", "program": "dft", "energy_above_hull_meV_per_atom": 11}, "notes_on_the_results": {"notes": ["No lower state came from starting with parallel spins."]}}